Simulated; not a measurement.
{"formula": "CsTlMnCl4", "space_group": "P2_1/m", "property": "magnetic ordering temperature, exchange couplings and magnons", "method": {"name": "r²SCAN+U+rVV10 (U = 1.7 eV on Mn) fit to collinear orders' energies, with a classical Monte Carlo", "program": "The DFT code and UppASD 6.0.2", "known_error": "On oxides and fluorides with a U it was mostly too low, and came within a quarter of the measured ordering temperature for 7 of 9 in our first test but only 1 of 11 in a second, where it gave 0.1 to 2 times the measured one, and it was far too high for a ferromagnetic iodide."}, "notes": ["These values belong to the calculated collinear order, which may well not be the real one, and another order would have others.", "The couplings are from the energies of collinear orders, with the relaxed crystal held. 15 runs were made, in cells of up to 28 atoms. The k-meshes have 12 to 24 points.", "The model leaves out anisotropy, which can hold a collinear order against a small gain.", "The Curie–Weiss temperature is much rougher than an ordering temperature, and can have the wrong sign where couplings compete.", "A coupling's neighbours are the number of such pairs that an atom of its first site has, on average.", "With the same couplings, quantum spins S would have mean-field and Curie–Weiss temperatures (S + 1)/S times as large as these classical ones.", "With a U the couplings and magnons may still be too strong. Classical spins order too low, which can hide that in the temperature.", "The values leave out spin–orbit coupling.", "The remaining notes are on the crystal's structure and ground state.", "In our tests on five chlorides and bromides, the gap in r²SCAN with a U was up to 1.5 eV too narrow.", "With spin–orbit coupling a gap in r²SCAN+U+rVV10 is usually too narrow, so it needn't be nearer the real one than the gap without.", "r²SCAN+U+rVV10 can choose the wrong magnetic order, or give one to a crystal that really has none."], "caution": "Some of these results are doubtful; see the notes after them.", "structure": {"cell": {"a": 6.428, "b": 7.179, "c": 10.125, "beta": 113.59}, "sites": [["Cs", "2e", 0.1493, 0.25, 0.4047], ["Tl", "2e", 0.3248, 0.25, 0.984], ["Mn", "2e", 0.6788, 0.25, 0.788], ["Cl", "2e", 0.8804, 0.25, 0.0423], ["Cl", "2e", 0.9081, 0.25, 0.6586], ["Cl", "4f", 0.556, 0.4858, 0.2715]], "relaxed_in": "r²SCAN+U+rVV10 (U = 1.7 eV on Mn)", "starting_structure": "a calculated one from the Alexandria database"}, "values": {"neel_temperature_K": null, "mean_field_temperature_K": null, "curie_weiss_temperature_K": -4.2, "model_keeps_the_order": false, "magnon_bandwidth_meV": null, "mean_spins_with_what_they_induce_μB": {"Mn": 5.0}, "chief_couplings": [{"pair": "Mn–Mn", "distance_Å": 5.85, "neighbours": 2, "spins": "opposed", "J_meV": -0.13}, {"pair": "Mn–Mn", "distance_Å": 6.43, "neighbours": 2, "spins": "opposed", "J_meV": -0.05}, {"pair": "Mn–Mn", "distance_Å": 6.43, "neighbours": 2, "spins": "parallel", "J_meV": 0.02}, {"pair": "Mn–Mn", "distance_Å": 6.67, "neighbours": 2, "spins": "opposed", "J_meV": -0.21}, {"pair": "Mn–Mn", "distance_Å": 7.18, "neighbours": 2, "spins": "parallel", "J_meV": -0.17}]}, "ground_state": {"method": "r²SCAN+U+rVV10", "program": "dft", "energy_above_hull_meV_per_atom": 54, "magnetic_order": "antiferromagnetic"}, "notes_on_the_results": {"notes": ["They are fitted to E = −Σ J e·e over pairs of unit vectors, so a positive J favours parallel spins. There are 6 couplings, out to 9.1 Å, which take in those of longer bonds. Of the couplings, 1 is too small to tell from none, and taken as none. The fit misses the energies by 0.00 meV per spin, where those energies span 0.78 meV per spin.", "All of one atom's couplings add up to: Mn +0.48 meV. In such a sum each counts as positive where it favours this order. In the model, parallel spins lie 0.78 meV per spin above this order, with the structure held.", "Cooled in UppASD, the model ends in a spiral or canted state, 0.06 meV per spin below this order. That gain is 21.2% of the cooled state's energy. In that state the Mn–Mn pairs at 6.67 Å that are opposed in this order have a mean cosine of −0.59, and the Mn–Mn pairs at 7.18 Å that are parallel in this order have a mean cosine of −0.31.", "In a classical Monte Carlo (UppASD) the cooled state orders at 1.1 K, against 2.3 K in mean field. Since that state isn't the collinear order that was calculated, neither of its temperatures is given as a value."]}, "run_times": {"this_property": ["r²SCAN+U+rVV10 single point, 2 runs (14 atoms, 24 k-points, spin-polarised): 30 to 34 s each on 4 vCPUs (Intel Xeon).", "r²SCAN+U+rVV10 single point, 13 runs (28 atoms, 12 k-points, spin-polarised): 6 to 28 s each on 16 vCPUs, summing to 2.2 min.", "UppASD, classical Heisenberg Monte Carlo temperature scan with the model's ground state (2 spins and 10 couplings per cell, supercells of some thousands of spins): 22 s on 16 vCPUs (Intel Xeon).", "Together these used 45 vCPU-minutes."]}}